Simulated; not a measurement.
{"formula": "Cs2NaPuCl6", "space_group": "I4/m", "property": "relaxed structure and formation energy", "method": {"name": "r²SCAN+rVV10", "program": "dft", "known_error": "On compounds of Pa to Cm in our tests, with or without rVV10, it missed over 50 measured formation enthalpies by 0.07 to 0.08 eV per atom and 147 volumes by 2.2% on average."}, "notes": ["A learned potential took the relaxation's first steps, and DFT finished it. No distortion of lower symmetry was looked for, except any that an order of spins or orbitals brings, so the crystal may be unstable against one.", "The hull is built from a list of measured and predicted phases of these elements, in the same method. Most of those were relaxed by a learned potential and then loosely by DFT, which in a few left the potential's cell as it was.", "In our tests the cohesive energies of Th to Cm missed by up to 1 eV per atom.", "The density takes Pu's mass number as 244.", "A label such as Cl1 counts that element's sites, in the structure's order.", "The formation energy is relative to bcc Cs, bcc Na, distorted δ-Pu (not its usual form, antiferromagnetic in r²SCAN+rVV10, unlike the real metal) and Cl₂ molecules.", "A partly filled 5f shell has several states in r²SCAN, and a calculation can end in one that is up to 0.1 eV per atom above the lowest, with another gap and another ranking of the magnetic orders.", "The moments on plutonium are the spins alone, without the orbital moment, which opposes the spin and is usually as large or larger. The real moments on plutonium, and their order, may be quite different, or they may vanish. With five 5f electrons plutonium's real moment is about 1 μB at most, and with six it is zero, so a larger spin here doesn't mean a larger real moment.", "Plutonium has no stable isotope, so this crystal is radioactive.", "r²SCAN+rVV10 can choose the wrong magnetic order, or give one to a crystal that really has none."], "caution": "Some of these results are doubtful; see the notes after them.", "structure": {"cell": {"a": 7.589, "c": 10.862}, "sites": [["Cs", "4d", 0, 0.5, 0.25], ["Na", "2a", 0, 0, 0], ["Pu", "2b", 0, 0, 0.5], ["Cl", "4e", 0, 0, 0.25], ["Cl", "8h", 0.2254, 0.2758, 0]], "relaxed_in": "r²SCAN+rVV10", "before_relaxation": {"source": "a calculated one from the Open Quantum Materials Database", "space_group": "I4/m", "cell": {"a": 7.652, "c": 11.128}, "sites": [["Cs", "4d", 0, 0.5, 0.25], ["Na", "2a", 0, 0, 0], ["Pu", "2b", 0, 0, 0.5], ["Cl", "4e", 0, 0, 0.2551], ["Cl", "8h", 0.2087, 0.2988, 0]]}}, "values": {"formation_energy_eV_per_atom": -2.424, "energy_above_hull_meV_per_atom": 0, "cohesive_energy_eV_per_atom": 3.85, "band_gap_eV": 1.15, "gap_is_direct": true, "least_direct_gap_eV": 1.15, "density_g_per_cm3": 3.96, "volume_Å3_per_atom": 31.28, "magnetic_order": "ferromagnetic", "kind_of_order_is_decided_in_this_method": false, "net_moment_μB_per_formula_unit": 5.0, "dimensions_of_bonding": 3, "is_polar": false, "nearest_neighbours_Å": {"Pu–Cl": 2.69, "Na–Cl": 2.7, "Cs–Cl": 3.63}, "neighbours": {"Cs": "12 Cl (4 at 3.63, 4 at 3.79 and 4 at 4.01 Å) [CsCl₁₂ cuboctahedron]", "Na": "6 Cl (4 at 2.70 and 2 at 2.72 Å) [NaCl₆ octahedron]", "Pu": "6 Cl (4 at 2.69 and 2 at 2.72 Å) [PuCl₆ octahedron]", "Cl1": "1 Na at 2.72 Å, 1 Pu at 2.72 Å and 4 Cs at 3.79 Å", "Cl2": "1 Pu at 2.69 Å, 1 Na at 2.70 Å and 4 Cs (2 at 3.63 and 2 at 4.01 Å)"}, "lowest_mixture_of_other_formulas": [{"formula": "Cs3PuCl6", "space_group": "C2/c", "share_of_atoms": 0.667, "formation_energy_eV_per_atom": -2.456, "structure_is_by_analogy": true}, {"formula": "NaCl", "space_group": "Fm-3m", "share_of_atoms": 0.2, "formation_energy_eV_per_atom": -2.147, "structure_is_from": "the Materials Project"}, {"formula": "PuCl3", "space_group": "P6_3/m", "share_of_atoms": 0.133, "formation_energy_eV_per_atom": -2.514, "structure_is_from": "the Materials Project"}], "energy_above_that_mixture_meV_per_atom": -21}, "measured": ["Measured on Cs2NaPuCl6 (ideal cryolite (elpasolite), cubic, Fm-3m): formation enthalpy -2292 kJ/mol, or -2.376 eV/atom (single crystal, 298 K, solution calorimetry with thermochemical cycle).", "Measured on Cs2NaPuCl6 (Fm-3m): formation enthalpy -548 kcal/mol (298 K).", "Measured on Cs2NaPuCl6 (ideal cryolite (elpasolite), cubic, Fm-3m): formation enthalpy -2292 kJ/mol (single crystal, 298 K, solution calorimetry with thermochemical cycle)."], "notes_on_the_results": {"notes": ["Through its 6 Cl, Na shares corners with 6 Pu. Through its 6 Cl, Pu shares corners with 6 Na. That count leaves out Cs.", "Another structure of this formula, one built by analogy with a form of Cs₂NaUCl₆, in space group Fm-3m, is level with the crystal, and has nearly the same volume.", "The magnetic order is undecided, since the lowest states are too close to rank with confidence.", "The magnetic order is in doubt, since the runs that ranked the orders may have filled the orbitals differently.", "An earlier run with moments ended about 45 meV per atom below the ground state that is given, in a state of the electrons that the final runs didn't find again. So the crystal's energy is probably too high by about that, and the differences between its magnetic orders are in doubt.", "The band gap is direct, at the zone-boundary point k = (0.5, 0.5, 0). Both edges of the gap belong to the majority spin. The valence bands are as high at the zone-boundary point k = (0.5, 0.5, 0.5), to within 0.01 eV. r²SCAN puts the filled 5f levels of plutonium too high and the empty ones too low, so the real gap may be much wider than r²SCAN's, as it was by 1.5 to 2 eV in our tests of three dioxides. Here k is in the reciprocal axes of the conventional cell.", "Its bands and formation energy have no values with spin–orbit coupling, since the further runs for that didn't find the crystal's gap again, even without the coupling. In r²SCAN+rVV10 their gaps are 0.29 eV with it and none without it, on their own k-mesh."]}, "run_times": {"relaxation_and_ground_state": ["The learned potential PET-OMat, first guess at the structure, which DFT may not use (10 atoms): 12 s on 4 vCPUs (AMD EPYC).", "r²SCAN+rVV10 single point, 5 runs (spin-polarised): from 28 s (10 atoms, 3×3×3 k-mesh, light settings) to 1.7 min (20 atoms, 16 k-points, light settings) on 4 vCPUs (Intel Xeon), summing to 4.1 min.", "r²SCAN+rVV10 single point, 5 runs (spin-polarised): from 35 s (10 atoms, 5×5×5 k-mesh) to 4.0 min (20 atoms, 75 k-points) on 16 vCPUs, summing to 8.9 min.", "r²SCAN+rVV10 relaxation, 3 runs (spin-polarised): from 67 s (10 atoms, 3×3×3 k-mesh, 8 steps) to 3.8 min (20 atoms, 18 k-points, 2 steps) on 16 vCPUs (Intel Xeon), summing to 8.0 min.", "r²SCAN+rVV10 single point with band energies, 2 runs (10 atoms, 5×5×5 k-mesh, spin-polarised): 29 s (bands at 53 k-points) and 43 s (bands at 60 k-points) on 16 vCPUs (Intel Xeon).", "r²SCAN+rVV10 single point with band energies (10 atoms, 3×3×3 k-mesh, bands at 16 k-points, spin-polarised): 78 s on 4 vCPUs (Intel Xeon).", "r²SCAN+rVV10+SOC single point with band energies, 2 runs (10 atoms, 3×3×3 k-mesh): 90 s (bands at 16 k-points) and 2.8 min (with a search for the band edges over many further k-points) on 16 vCPUs (Intel Xeon).", "Together these used 6.3 vCPU-hours."]}}